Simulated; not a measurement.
{"formula": "BaMgF4", "space_group": "Cmc2_1", "property": "relaxed structure and ground state", "method": {"name": "PBE", "program": "dft", "in_general": "The crystal is relaxed with density functional theory in a plane-wave PAW code, using PBE, a GGA functional, with spin. DFT starts from a learned potential's guess (PET-MAD or PET-OMat) where that lies near the starting structure, and from the starting structure too where the guess goes far. A few collinear magnetic orders are tried wherever a moment survives, and the relaxation keeps the starting symmetry unless such an order lowers it. All this is at 0 K, for perfectly ordered crystals, without zero-point energy, spin–orbit coupling, a Hubbard U or long-range dispersion forces."}, "structure": {"cell": {"a": 4.145, "b": 14.913, "c": 5.915}, "sites": [["Ba", "4a", 0, 0.1515, 0], ["Mg", "4a", 0, 0.4167, 0.0439], ["F", "4a", 0, 0.0792, 0.5593], ["F", "4a", 0, 0.3039, 0.2318], ["F", "4a", 0, 0.3393, 0.7734], ["F", "4a", 0, 0.4717, 0.3631]], "relaxed_in": "PBE", "starting_structure": "a measured one from the Crystallography Open Database", "before_relaxation": {"space_group": "Cmc2_1", "cell": {"a": 4.127, "b": 14.515, "c": 5.82}, "sites": [["Ba", "4a", 0, 0.1483, 0], ["Mg", "4a", 0, 0.4145, 0.0342], ["F", "4a", 0, 0.0789, 0.5434], ["F", "4a", 0, 0.3045, 0.2297], ["F", "4a", 0, 0.3347, 0.7692], ["F", "4a", 0, 0.4755, 0.345]]}}, "values": {"volume_Å3_per_atom": 15.24, "density_g_per_cm3": 4.32, "formation_energy_eV_per_atom": -3.701, "band_gap_eV": 6.85, "least_direct_gap_eV": 6.95, "magnetic_order": "none"}, "measured": ["Measured at 250 K: a = 4.127 Å, b = 14.515 Å and c = 5.820 Å (Posse et al., Acta Crystallographica B, 2009; COD 2104451). The relaxed volume is 4.9% larger. In the measured cell, the relaxed fractional coordinates put every atom within 0.08 Å of its measured place."], "notes_on_the_results": {"notes": ["Relaxed BaMgF₄: space group Cmc2_1, 12 atoms in the primitive cell, 15.24 Å³ per atom, 4.32 g/cm³", "Neighbours: Ba has 11 F at 2.63 to 3.48 Å [2 more F at 4.01 Å]. Mg has 6 F at 1.97 to 2.08 Å [MgF₆ octahedron, angles 80 to 99°]. F1 has 2 Mg at 2.08 Å (174° apart) and 3 Ba (1 at 2.82, 1 at 3.46 and 1 at 3.48 Å). F2 has 1 Mg at 2.02 Å and 3 Ba (1 at 2.66 and 2 at 2.69 Å). F3 has 1 Mg at 1.97 Å and 3 Ba (2 at 2.63 and 1 at 3.10 Å). F4 has 2 Mg at 1.98 and 2.06 Å (146° apart) and 2 Ba at 2.89 Å. The shortest Ba–Mg distance is 3.55 Å and Mg–Mg 3.86 Å.", "Formation energy: −3.701 eV per atom, from bcc Ba (space group Im-3m), hcp Mg (space group P6_3/mmc) and F₂ molecules.", "Magnetism: no moments survive from a start with parallel spins.", "Band gap (PBE): 6.85 eV, indirect, from a point near k = (0.47, 0.17, 0) to Γ. The least direct gap is 6.95 eV, at Γ. Here k is in the reciprocal axes of the conventional cell."]}, "run_times": {"this_calculation": ["PBE single point, 2 runs (12 atoms): 6 s (48 k-points, spin-polarised) and 7 s (200 k-points) on 4 vCPUs (AMD EPYC).", "PBE relaxation (12 atoms, 48 k-points, 6 steps): 7 s on 4 vCPUs (AMD EPYC).", "PBE single point with band energies, 2 runs (12 atoms, 48 k-points): 6 s (bands at 15 k-points) and 12 s (bands at 83 k-points) on 4 vCPUs (AMD EPYC).", "Together these used 2.5 vCPU-minutes."]}}